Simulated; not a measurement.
{"formula": "MnSiON", "space_group": "Pca2_1", "property": "lattice thermal conductivity", "of": {"temperature_K": 300}, "method": {"name": "harmonic phonons by finite displacements in r²SCAN", "program": "Our DFT code for the forces and phonopy 4.13 for the interpolation, with our own scripts for the force constants and sums", "known_error": "In our tests of r²SCAN, 11 of 136 crystals with a measured structure had an imaginary mode, and in 7 crystals whose lowest mode was at 20i to 73i cm⁻¹, VASP's lay within 9 cm⁻¹ of it."}, "notes": ["The electrons are smeared by 0.15 eV, which weakens any anomaly that comes from the Fermi surface.", "The k-points can move a metal's low modes far: in our tests a denser mesh raised one by half in one metal, and made a large imaginary one real in another.", "The remaining notes are on the crystal's structure and ground state.", "r²SCAN can give a metal moments that are too large, or that the real one lacks, and can choose the wrong order."], "caution": "Some of these results are doubtful; see the notes after them.", "structure": {"cell": {"a": 6.37, "b": 6.754, "c": 4.165}, "sites": [["Mn", "4a", 0.109, 0.1138, 0], ["Si", "4a", 0.0922, 0.6476, 0.0721], ["O", "4a", 0.0731, 0.4306, 0.876], ["N", "4a", 0.0645, 0.1445, 0.4826]], "relaxed_in": "r²SCAN", "starting_structure": "a calculated one from the Open Quantum Materials Database"}, "values": {"conductivity_W_per_m_K": null}, "ground_state": {"method": "r²SCAN", "program": "our DFT code", "energy_above_hull_meV_per_atom": 548, "magnetic_order": "antiferromagnetic"}, "notes_on_the_results": {"notes": ["No conductivity was calculated, since the Boltzmann equation needs every phonon to be real.", "The imaginary modes weren't calculated again with more k-points, although too few can make one where the bands are steep.", "There are imaginary modes at 6 of the 8 wavevectors that were calculated. The lowest calculated mode is 167i cm⁻¹ at Γ. It has 61% of its kinetic energy on Si and 31% on O. So in r²SCAN the crystal would distort at 0 K, but that functional can invent such a mode in a magnetic metal. In our test it gave a stable ferromagnet (hcp Co) a mode of about 250i cm⁻¹ in two codes, where PBEsol has a real one at 266 cm⁻¹.", "The remaining notes are on the crystal's structure and ground state.", "Started from a learned potential's guess instead, DFT relaxes the crystal into another form, with space group Pca2_1 and 13.12 Å³ per atom, which is 50 meV per atom lower, and which the energy above the hull doesn't count.", "The ground state's bands, in r²SCAN, touch or overlap only slightly, and that functional can close a real gap."]}, "run_times": {"this_property": ["Our DFT code, r²SCAN single point, 109 runs (spin-polarised): from 29 s (32 atoms, 128 k-points) to 1.8 min (64 atoms, 64 k-points) on 16 vCPUs (AMD EPYC), summing to 1.9 h.", "phonopy, phonon spectrum and thermal properties from given force constants (16 atoms): 2 s on 4 vCPUs (AMD EPYC).", "phonopy, phonon density of states from given force constants (16 atoms): 2 s on 4 vCPUs (AMD EPYC).", "Together these used 31 vCPU-hours."]}}